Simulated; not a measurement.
{"formula": "Ni3RuPt12", "space_group": "P4/mmm", "property": "magnetic ground state among collinear orders", "method": {"name": "r²SCAN", "program": "dft", "known_error": "On metals of V to Ni other than oxides and halides in our tests, it told rightly whether a magnet has a net moment or is an antiferromagnet in 82 of 96, made strong magnets' net moments 14% too large on average, and gave moments to 13 of 22 that have no magnetic order. Its competing phases and elements may have used any of our builds. Put on one zero, their energies agreed within 0.13 meV per atom in nine of ten, but about one magnetic run in fifty ended in another state."}, "notes": ["The moments are spins alone, and a site's is that within a sphere whose radius is about 0.4 of its atom's shortest bond.", "A label such as Ni1 counts that element's sites, in the structure's order.", "The values with spin–orbit coupling rest on a further run, with no atom moved and the spins started along c. All the others leave it out.", "Moments that are too large can reverse the polarisation's sign, as they do in iron.", "In our tests r²SCAN made most magnetic metals' net moments too large, a few by over half. A weak moment can be several times too large, and even a large one may not be real.", "The magnetic orders were compared without spin–orbit coupling, which is strong on Ru, and can change which is lowest."], "caution": "Some of these results are doubtful; see the notes after them.", "values": {"magnetic_order": "ferromagnetic", "kind_of_order_is_decided_in_this_method": true, "net_moment_μB_per_formula_unit": 8.31, "magnetisation_T": 0.42, "site_moments_μB": {"Ni1": 1.1, "Ni2": 0.98, "Ru": 1.89, "Pt1": 0.16, "Pt2": 0.4, "Pt3": 0.34, "Pt4": 0.23, "Pt5": 0.37}, "spin_polarisation_at_fermi_level_percent": -32, "with_spin_orbit": {"sizes_of_spin_moments_μB": {"Ni": {"from": 0.95, "to": 1.06}, "Ru": 1.72, "Pt": {"from": 0.17, "to": 0.36}}, "net_spin_moment_μB_per_formula_unit": 7.72}, "without_it_on_the_same_k_points": {"sizes_of_spin_moments_μB": {"Ni": {"from": 0.99, "to": 1.11}, "Ru": 1.9, "Pt": {"from": 0.15, "to": 0.41}}, "net_spin_moment_μB_per_formula_unit": 8.23}, "list_of_orders": [{"order": "parallel spins", "energy_meV_per_magnetic_atom": 0}, {"order": "spins opposed in none of the Ni1–Ni2 pairs at 3.83 Å, 1/4 of the Ni1–Ni1 pairs at 3.87 Å and none of the Ni2–Ru pairs at 3.94 Å", "energy_meV_per_magnetic_atom": 14.9}, {"order": "spins opposed in all of the Ni1–Ni2 pairs at 3.83 Å, all of the Ni1–Ni1 pairs at 3.87 Å and none of the Ni2–Ru pairs at 3.94 Å (1.1 μB on Ru)", "energy_meV_per_magnetic_atom": 22}, {"order": "Ni opposed to Ru (spins opposed in none of the Ni1–Ni2 pairs at 3.83 Å, none of the Ni1–Ni1 pairs at 3.87 Å and all of the Ni2–Ru pairs at 3.94 Å) (0.8 μB on Ru)", "energy_meV_per_magnetic_atom": 31}]}, "structure": {"cell": {"a": 3.87, "c": 15.498}, "sites": [["Ni", "1a", 0, 0, 0], ["Ni", "2g", 0, 0, 0.2462], ["Ru", "1b", 0, 0, 0.5], ["Pt", "1c", 0.5, 0.5, 0], ["Pt", "1d", 0.5, 0.5, 0.5], ["Pt", "2h", 0.5, 0.5, 0.2475], ["Pt", "4i", 0, 0.5, 0.1233], ["Pt", "4i", 0, 0.5, 0.3718]], "relaxed_in": "r²SCAN", "starting_structure": "a calculated one from the Alexandria database"}, "ground_state": {"method": "r²SCAN", "program": "dft", "energy_above_hull_meV_per_atom": 28}, "notes_on_the_results": {"notes": ["By their coarse meshes of k-points, the list's energies can be several meV off.", "The polarisation is averaged over about 0.1 eV, and is negative since it favours the minority spin.", "This is the lowest state found from 16 collinear starts. The list's distances and energies, per Ni or Ru atom, are from rougher runs with fewer k-points, on the structure relaxed from parallel spins. With the two compared states relaxed and with the full k-points, the best other state lies 4.4 meV per Ni or Ru atom higher. The list leaves out further states, from +27 up."]}}